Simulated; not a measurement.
{"formula": "Sr2Ge3O8", "space_group": "C2/m", "property": "point defect", "of": {"defect": "La on Sr's site"}, "method": {"name": "HSE06 supercell at one k-point, with the atoms held where r²SCAN left them after a search in PBEsol, and corrected for its size", "program": "VASP 6.6.1, with our DFT code for the band gap and the permittivities, and pydefect 0.10.1 for the correction"}, "notes": ["Charges from +1 to −1 were calculated, in a supercell of 78 atoms whose images lie 9.9 Å apart. There, at one mean-value k-point, away from Γ, VASP relaxed eleven defect structures with PBEsol, and then, with r²SCAN, the best at each charge that the defect held. A relaxation stops, often at its first step in the second functional, once it is predicted to gain under 4 meV more in the first or 8 meV in the second, and that gain is counted. One that runs out of steps may have up to 50 meV left. The size correction (after Kumagai and Oba) uses a static permittivity of 8.1 to 15.4 by axis.", "This La has its usual valence at a charge of +1, so at −1 the last electrons may be trapped on the host's atoms beside it. Only the nearest neighbours are listed, so longer bonds may be left out.", "The remaining notes are on the crystal's structure and ground state.", "The gap in r²SCAN is typically 20 to 30% too narrow, by our tests."], "caution": "Some of these results are doubtful; see the notes after them.", "structure": {"cell": {"a": 11.768, "b": 5.973, "c": 4.969, "beta": 109.83}, "sites": [["Sr", "4i", 0.2778, 0, 0.8312], ["Ge", "2a", 0, 0, 0], ["Ge", "4h", 0, 0.2639, 0.5], ["O", "4i", 0.0936, 0, 0.3969], ["O", "4i", 0.3983, 0, 0.5256], ["O", "8j", 0.0904, 0.218, 0.8828]], "relaxed_in": "r²SCAN", "starting_structure": "a calculated one from the Alexandria database"}, "values": {"host_band_gap_eV": 4.67, "stable_charges": null, "transition_levels": [{"charges": "+1/-1", "above_valence_band_eV": null, "below_conduction_band_eV": null}]}, "ground_state": {"method": "r²SCAN", "program": "our DFT code", "energy_above_hull_meV_per_atom": 51, "magnetic_order": "none"}, "notes_on_the_results": {"notes": ["VASP then ran HSE06 on three of the defect's structures and on the perfect cell, with the atoms held. Those are the states that were stable in r²SCAN or might become so, with any other spin that lay lowest in PBEsol but that neither of the two could hold, and the hybrid hasn't tested any other charge. The valence-band top is the perfect cell's highest level, moved by r²SCAN's step from its k-point to the true top, and the gap of 4.7 eV is HSE06's by our DFT code.", "As the Fermi level rises through the gap, the defect's charge seems to go from +1 to −1. (+1/−1) isn't settled: at a charge of 0, the study in r²SCAN, with self-interaction taken out, traps its electron, and the hybrid binds it less than that study does, and by under 0.6 eV if at all, on a structure from that study. Whatever that state's energy, the charges +1 and −1 cross 4.34 eV above the valence-band top and 0.32 eV below the conduction-band bottom, so the donor level is at least that deep. The charge of −1 may not be stable at all, since the state at a charge of 0 may lie lower.", "Counting from the valence-band top, the study from r²SCAN's energies, in the same gap, has (+1/0) at 4.22 eV; (0/−1) unsettled at 4.44 eV. That study's energy at a charge of 0 isn't plain r²SCAN's, whose self-interaction tends to spread a carrier. The trapped electron's energy is taken from its orbital, as calculated in the same structure without that carrier. Not all of that study's levels are settled.", "At a charge of +1, it has 6 O at 2.32 to 2.58 Å, where Sr had 6 O at 2.40 to 2.65 Å. At a charge of −1, it has 6 O at 2.31 to 2.56 Å, where Sr had 6 O at 2.40 to 2.65 Å, and 3 O atoms have moved 0.6 to 0.7 Å off their sites.", "With self-interaction taken out, the study in r²SCAN traps an electron 0.44 eV from the conduction-band bottom, at a charge of 0. Methods can differ by half an eV or more on such a carrier, even on one structure.", "Where La has a partly filled d or f shell, its levels are less sure, since its structures and spins come from semilocal functionals, and a hybrid too can misplace such a shell. At a charge of −1 the extra electrons spread widely from each of the search's usual starting structures that settled in PBEsol, whose conduction band lies too low. So four distorted starting structures were relaxed again at a k-point where that band lies 0.94 eV higher. The lowest structure that kept those electrons localised was relaxed in r²SCAN at the usual k-point, and kept them there too.", "These further numbers aren't settled. A state at a charge of 0 isn't counted, since a carrier is bound less than in r²SCAN with its self-interaction taken out. If it is counted, then by HSE06's own states, at +1, 0 and −1, (+1/0) lies 0.15 eV inside the conduction band.", "HSE06 often makes so wide a gap too narrow, by a few tenths of an eV or, in the widest, by over 2 eV, so levels may lie further from one edge or both than is given, and one just inside the true gap may be missed."], "on_the_method": {"known_error": "Twenty donors' levels were 0.13 eV from measured ones on average, but the eight deeper than 0.1 eV were 0.3 off and the worst 1.2."}}, "run_times": {"this_property": ["Our DFT code, r²SCAN single point (13 atoms, 60 k-points): 10 s on 4 vCPUs (Intel Xeon).", "Our DFT code, HSE06 single point with band energies (13 atoms, 32 k-points, bands at 2 k-points): 39 s on 16 vCPUs (Intel Xeon).", "Our DFT code, r²SCAN single point with band energies (13 atoms, 135 k-points, bands at 4 k-points): 15 s on 4 vCPUs (Intel Xeon).", "Our DFT code, r²SCAN DFPT Γ-point phonons, permittivity and Born charges with their ground state (13 atoms, 60 k-points, further k-points of its own for the field's response): 25 s on 16 vCPUs (AMD EPYC).", "pydefect, finite-size charge corrections, 20 runs: 2 to 3 s each on 4 vCPUs, summing to 45 s.", "Its runs, timed or not, include those on the perfect crystal, and the semilocal search for the defect's structures."]}}